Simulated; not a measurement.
{"formula": "YScAl3Si2", "space_group": "Cm", "property": "orbital make-up of the electronic states", "method": {"name": "r²SCAN, with Löwdin's projections of the states", "program": "our DFT code", "known_error": "In our tests on 61 crystals, our DFT code and VASP agreed within 0.05 eV on a centre and 1 point on a share nine times in ten, but another choice of orbitals often changes a share by 10 to 60% of itself, and typically moves a centre by 0.1 eV, or by 0.3 for an early metal's d and 0.7 for a metal's p."}, "notes": ["Our DFT code projects the states on free atoms' orbitals, made orthogonal by Löwdin's method, and our own script averages over energy, so counts and shares are approximate.", "A shell's centre is the mean energy of the middle 80% of its filled states, over all its element's atoms, and its marks are the means around their 10% and 90% points. Its count includes its share of the bonds, so a formally empty shell has one too.", "Energies are from the Fermi level, and states are counted down to −17 eV. A shell may have gaps between its marks, so its centre is a mean and needn't be a level. Weight in a distant band can pull a mark far out, and the centre too.", "Densities of states are of both spins, and are converged to about 5%, except beside narrow peaks and in dips. Those at the Fermi level are averaged over about 0.1 eV, so beside a steep edge they take in its tail.", "The rest of the states lies in shells that aren't named, such as most elements' outer s, or in no orbital, as between the atoms. Most metals' empty p shells aren't projected on, so their neighbours' counts and shares take in part of that weight.", "The d shells of Y and Sc are wide enough to take in part of the neighbours' states, so their weight in the filled states and at the Fermi level can be too high."], "values": {"filled_shells": {"Y 4d": {"electrons_per_atom": 2.5, "centre_eV": -2.56, "lower_mark_eV": -7.2, "upper_mark_eV": -0.5}, "Sc 3d": {"electrons_per_atom": 2.0, "centre_eV": -1.94, "lower_mark_eV": -5.8, "upper_mark_eV": -0.4}, "Al 3p": {"electrons_per_atom": 2.1, "centre_eV": -3.86, "lower_mark_eV": -8.8, "upper_mark_eV": -1.0}, "Si 3p": {"electrons_per_atom": 3.0, "centre_eV": -3.7, "lower_mark_eV": -7.3, "upper_mark_eV": -1.2}}, "states_at_the_fermi_level_per_eV_per_atom": 0.29, "mean_states_per_eV_per_atom_in_ranges_from_the_fermi_level": {"−1.5 to 0 eV": 0.42, "−0.3 to 0 eV": 0.33, "0 to 0.3 eV": 0.25, "0 to 1.5 eV": 0.4}, "shares_at_the_fermi_level_percent": {"Sc 3d": 26, "Al 3p": 24, "Y 4d": 22, "Si 3p": 15, "the rest": 13}, "states_at_the_fermi_level_per_eV_per_atom_of_its_element": {"Y 4d": 0.45, "Sc 3d": 0.53, "Al 3p": 0.16, "Si 3p": 0.15}}, "structure": {"cell": {"a": 9.917, "b": 3.976, "c": 6.495, "beta": 100.15}, "sites": [["Y", "2a", 0, 0, 0], ["Sc", "2a", 0.2373, 0, 0.6431], ["Al", "2a", 0.3129, 0, 0.1958], ["Al", "2a", 0.6237, 0, 0.3286], ["Al", "2a", 0.9238, 0, 0.4613], ["Si", "2a", 0.5251, 0, 0.68], ["Si", "2a", 0.7131, 0, 0.9572]], "relaxed_in": "r²SCAN", "starting_structure": "a calculated one from the Open Quantum Materials Database"}, "ground_state": {"method": "r²SCAN", "program": "our DFT code", "energy_above_hull_meV_per_atom": 17, "magnetic_order": "none"}, "notes_on_the_results": {"notes": ["Within 1.5 eV of the Fermi level the density of states, per eV and atom and averaged over about 0.1 eV, is highest (0.68) at the upper end of that range. Within 1.5 eV of the Fermi level it is lowest (0.21) at +0.50 eV."]}, "run_times": {"this_property": ["Our DFT code, r²SCAN single point with density of states (7 atoms, 600 k-points, 3,564-point k-mesh for the density of states): 36 s on 16 vCPUs (AMD EPYC)."]}}